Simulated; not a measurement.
{"material": "amorphous Ge₃₂Se₄₄S₂₄", "nominal_atomic_percent": {"Ge": 32.0, "S": 24.0, "Se": 44.0}, "how_its_cells_were_made": "A learned potential (a NEP) cooled 6 melts of about 100 atoms (starting temperature 1200 K) at 0.7 K/ps, under 0.3 GPa, and another, PET-MAD, annealed them. VASP, in r²SCAN+rVV10 without spin, then relaxed each glass's atoms and volume at 0 K. The melts were cooled under a load, which was chosen to bring six trial glasses near their measured densities. So fast a quench leaves more disorder than a real glass has, and the composition may really crystallise or unmix.", "cell": "Number 6 of 6. One cell's values scatter about the glass's.", "atoms_in_the_cell": {"Ge": 32, "S": 24, "Se": 44}, "structure": {"method": "A learned potential's quench, last relaxed in r²SCAN+rVV10 by our DFT code.", "cubic_cell_side_angstrom": 14.303, "positions_angstrom": {"Ge": [[3.25, 9.7, 13.29], [6.32, 2.5, 3.29], [11.99, 10.83, 10.68], [9.37, 6.28, 12.78], [0.85, 7.67, 0.92], [6.55, 14.08, 7.31], [3.2, 6.86, 9.18], [8.4, 10.95, 2.6], [12.55, 4.5, 5.44], [7.3, 13.53, 3.93], [1.15, 9.79, 10.33], [12.25, 6.24, 13.88], [12.31, 1.19, 0.48], [5.93, 7.56, 7.01], [6.57, 5.32, 4.43], [13.36, 10.31, 7.37], [0.49, 1.95, 6.51], [6.55, 6.55, 10.45], [1.92, 10.91, 2.17], [8.98, 0.37, 12.42], [9.65, 11.37, 13.57], [5.87, 1.46, 0.01], [12.18, 7.45, 5.42], [0.14, 1.74, 9.92], [0.66, 1.05, 12.71], [7.0, 9.15, 12.91], [12.46, 1.61, 3.52], [4.01, 2.22, 12.08], [2.86, 3.37, 8.73], [8.48, 8.2, 4.96], [10.01, 14.16, 9.79], [0.1, 12.5, 4.74]], "S": [[10.42, 9.97, 12.01], [7.95, 5.13, 11.51], [11.78, 5.9, 7.02], [10.21, 10.62, 1.3], [0.99, 3.8, 9.8], [2.15, 2.69, 13.17], [7.5, 9.11, 6.76], [3.28, 5.25, 7.62], [8.24, 13.27, 10.81], [8.39, 7.84, 14.06], [0.42, 4.01, 5.73], [8.6, 5.96, 5.14], [7.4, 11.31, 13.37], [4.59, 2.66, 9.94], [11.55, 14.28, 2.43], [13.84, 10.21, 11.81], [5.12, 8.73, 14.06], [7.68, 12.25, 7.9], [5.55, 13.81, 5.31], [13.28, 1.34, 8.04], [0.07, 14.26, 0.17], [13.15, 1.96, 11.7], [2.52, 11.51, 0.1], [3.27, 12.05, 3.54]], "Se": [[6.71, 4.59, 2.19], [9.06, 12.08, 4.6], [11.65, 9.44, 8.76], [12.56, 5.98, 3.61], [4.75, 1.18, 2.11], [10.63, 9.18, 5.01], [5.69, 3.34, 5.42], [8.08, 1.6, 7.32], [1.13, 5.36, 1.19], [12.56, 12.23, 6.17], [5.0, 7.0, 4.9], [0.95, 7.49, 9.64], [0.36, 0.66, 4.44], [14.01, 11.69, 2.56], [8.34, 1.32, 3.47], [2.17, 8.6, 2.64], [1.72, 7.94, 13.05], [13.21, 3.11, 1.98], [14.16, 8.69, 5.84], [7.28, 8.9, 3.05], [11.44, 6.72, 11.69], [4.29, 6.28, 11.21], [9.91, 1.95, 10.93], [7.16, 8.83, 10.58], [1.58, 0.03, 10.73], [12.15, 13.08, 9.96], [4.82, 0.07, 12.7], [8.18, 1.01, 0.24], [4.89, 13.8, 8.99], [5.46, 3.58, 13.36], [11.23, 2.56, 5.32], [10.79, 13.43, 13.41], [2.68, 1.55, 7.22], [6.95, 5.8, 8.25], [10.29, 5.08, 0.33], [9.87, 0.11, 7.44], [6.64, 12.41, 1.96], [4.13, 8.69, 8.01], [2.23, 11.7, 5.47], [14.23, 4.96, 13.52], [0.89, 11.29, 8.5], [3.32, 10.52, 11.06], [12.82, 8.17, 0.9], [5.63, 11.55, 8.62]]}}, "density": {"method": "The volume that VASP's r²SCAN+rVV10 gave after the learned potential's quench.", "known_error": "It was about 4% under the measured density in 32 chalcogenide glasses and films.", "g_per_cm3": 3.73}, "thermal_conductivity": {"method": "Calculated by the harmonic theory of Allen and Feldman, in r²SCAN+rVV10 without spin, by our plane-wave PAW DFT code. That relaxed the cell's atoms again at its volume, to 0.003 eV/Å, and found its force constants by perturbation theory, at 300 eV and Γ. They were interpolated to 4×4×4 wavevectors, with the long-ranged forces of the Born charges. A mode's diffusivity sums its couplings to the others by the heat flux, and we gave that sum's delta function a Gaussian's standard deviation of 0.5 meV, which is four spacings of the lower half of the modes. The modes have Bose–Einstein statistics, and the structure is frozen at every temperature. Anharmonicity, the long free paths of sound waves, any electrons' heat and a film's interfaces are left out.", "known_error": "It usually reads low, and it failed its check on changes. For about 35 chalcogenide glasses and films at room temperature, it gave a median of about 0.75 of the measured value, and 0.6 to 1.15 for eight in ten. Most bulk selenides read about 0.7, as did Ge₂Sb₂Te₅, the best-measured film, while one laboratory's films and two Te-rich glasses mostly read high. It followed the changes among bulk Ge–Ga–Se glasses, but among like tellurides it did worse than assuming none. Other temperatures are unchecked, and many such glasses soften or crystallise below 600 K.", "at_300_k_w_per_m_k": 0.177, "along_x_y_and_z_at_300_k_w_per_m_k": [0.167, 0.164, 0.199], "by_temperature_w_per_m_k": {"100 K": 0.152, "150 K": 0.165, "200 K": 0.171, "250 K": 0.175, "300 K": 0.177, "400 K": 0.179, "500 K": 0.18, "600 K": 0.18}}, "dielectric_response": {"method": "Perturbation theory in r²SCAN+rVV10 by our DFT code, on one shifted k-point, with the ions' part from the harmonic modes at Γ. One soft mode can dominate that part in a cell.", "known_error": "These weren't checked against measurements, and defect levels in a quenched cell's gap can inflate them. In 99 chalcogenide cells the electronic constant was a median 6% above that of a method in VASP, and the static one 9%.", "electronic_dielectric_constant": 5.67, "static_dielectric_constant": 7.8, "mean_born_charges_e": {"Ge": 2.52, "S": -1.43, "Se": -1.05}}, "run_times": ["r²SCAN+rVV10 relaxation, perturbation theory with a field and Allen–Feldman sums in our DFT code (100 atoms): 851 s on 16 vCPUs (AMD EPYC)."]}